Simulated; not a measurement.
{"property": "core-level binding energies and their shifts (XPS)", "surface": "bare Mo(110)", "species": "Hf(OMe)4 (tetramethoxohafnium), adsorbed whole. Its Hf is bonded to 1 Mo of the surface; 3 of its O are each bonded to 1 Mo of the surface.", "structure_from": "r²SCAN+rVV10 in our DFT code relaxed it, after a search with a learned potential. It's the lowest structure found in which the adsorbate stays whole, and its reactions, which may lead lower, weren't searched for. In that functional it lies at -3.31 eV from the clean slab and the free adsorbate.", "series": ["Core levels after adsorption of compounds of Hf on bare Mo(110), changing the ligands", "Core levels after adsorption of Hf(OMe)4 on the close-packed faces of bare metals, changing the metal", "Core levels after adsorption of Hf(OMe)4 on the metals, nitrides and oxides that meet in selective deposition, changing the surface"], "slab": "The slab was cut from the bulk crystal, with 4 atomic layers. The lowest 2 are held at the bulk's places. Here its cell has 64 Mo, Hf, 4 C, 4 O and 12 H in all, on 1.12 nm², which makes 0.89 of the added species per nm².", "definition": "A binding energy is the energy that takes one electron out of that atom's core shell, with the other electrons relaxed and the nuclei held, as in the main line of an X-ray photoelectron spectrum (XPS). It counts from the Fermi level. For a shift from a gas, the clean face's work function is added. A shift is this line less the other, so that a positive one is a higher binding energy. Its initial-state part is the change in the depth of the shell's Kohn–Sham level without a hole, and its final-state part is the rest, which is negative where the hole is better screened. Satellites, multiplets and vibrations are left out.", "method": "Plane-wave PAW DFT in VASP 6.6.1, in r²SCAN, RPBE and PBEsol, all on that one structure, with a cutoff of 450 eV, real-space projectors, Gaussian smearing of 0.15 eV, a Γ-centred 3×3 mesh, and the Coulomb kernel cut off across the vacuum. The PAW files are Mo_sv, Hf_sv_GW, C, O and H. Each energy is the difference of two self-consistent total energies, with and without the hole (ΔSCF). The hole is spherical and has no spin, and the rest of the core is frozen. The runs have no spin. The electron goes to the Fermi level. Our own classical correction, for a charge and its mirror image with the calculated dipole, takes out the repulsion of the hole's periodic images. Charges are Bader's, from critic2, and count the hole's own. They're only a rough guide to a shift, since a hole makes its atom's basin swell, and the border between two atoms of one element moves easily. So a species' gain of Bader electrons overstates what the hole draws from the slab, most of all where its atom is bonded to the surface. A bond here is a distance within about 0.4 Å of the sum of two covalent radii.", "scale": "The calculation gives only differences, so each functional is made to match one measured line of each element, which no shift depends on: Hf 4f7/2 at 14.2 eV from the Fermi level in hafnium (as given by the X-Ray Data Booklet); O 1s at 539.9 eV in H2O gas (as given by Ozaki et al., 2016); C 1s at 290.84 eV in CH4 gas (as given by Wang and Chong, 2025); Mo 3d5/2 at 227.9 eV from the Fermi level in molybdenum (as given by the X-Ray Data Booklet).", "known_errors": "Our lab check was on faces of metals, clean and with atoms or small molecules. r²SCAN missed 19 measured shifts of the substrate's own top atoms by 0.07 eV on average, or 20% of their mean size (RPBE by 0.06 eV and PBEsol by 0.06 eV), and by 0.1 at most, and had the right sign in 15 of the 15 of 0.2 eV or more. It missed 34 binding energies by 0.20 eV on average, or 0.05% (RPBE by 0.26 eV and PBEsol by 0.27 eV), and by 0.7 at most. In a change of those from one species or surface to another it missed by 0.29 eV, or 23% of the changes' mean size. That met our own marks. It had no case like this one, with such a species on this sort of substrate, so these values' errors may be larger. A transition metal's own line in a compound is less sure: r²SCAN missed 6 measured shifts of Ti, Cr, Fe and Co between gases by 0.45 eV on average, or 18% (HSE06 by 0.30 eV). The scale of Hf is set in a metallic crystal, and carries over to other materials less well. On such scales r²SCAN's binding energies of gases were off from measurements by -0.1 to +0.1 eV for Sn, -1.2 to -0.3 eV for Ti, -1.1 to -0.3 eV for Cr, +0.3 to +0.4 eV for Fe and +0.2 to +0.9 eV for Co (at most 0.3%), and no other element was tested. A distance between such a line and another element's has that error too, and shifts between like compounds should be surer. On the molecules by which we chose the PAW files, r²SCAN's shifts differed on average from those of all-electron PySCF, whose whole core relaxes, by 0.04 eV for Hf (2%; 3 molecules; 0.25 eV in the final-state part alone), 0.03 eV for O (2%; 8 molecules; 0.05 eV in the final-state part alone), 0.05 eV for C (1%; 10 molecules; 0.03 eV in the final-state part alone) and 0.17 eV for Mo (3%; 4 molecules; 0.04 eV in the final-state part alone). In tests on Al, Cu or Ru, a line moved by 0.02 eV on average and 0.07 at most with the holes twice as far apart, at the same coverage (6 holes, in PBEsol); by 0.01 eV on average and 0.02 at most with a finer k-mesh (6 holes, in PBEsol); by 0.04 eV on average and 0.14 at most with a cutoff of 600 eV and exact projectors (6 holes, in r²SCAN). At the top of a tall species the holes' distance moved one by 0.11 eV. No thicker slab of a metal was tested. No shift of a surface species from a free molecule was checked against measurements, and such a one also has the error of the face's vacuum level. The lines are for this coverage, and include the field of the species in the other cells. In three PBEsol tests outside metals, a quarter of the coverage moved a line by 0.14 to 0.37 eV, or 14 to 27% of the species' change to the vacuum level. A line also depends on its structure: bonds 0.02 Å shorter moved one molecule's Hf 4f by 0.22 eV.", "substrate": {"about": "Its own lines are of a hole in a supercell of 64 atoms of the bulk crystal, at the slab's calculated lattice. The scales' crystals have lattices of their own, so even a pure metal's line can differ a little from the one that sets its scale.", "binding_energy_eV": {"Mo 3d5/2": {"r²SCAN": 227.9, "RPBE": 227.9, "PBEsol": 227.9}}, "clean_face's_work_function_eV": {"r²SCAN": 4.63, "RPBE": 4.45, "PBEsol": 4.74}, "work_function_with_the_species_in_r²SCAN_eV": 3.53}, "lines": [{"line": "Hf 4f7/2", "atom": "Hf1", "which_is": "Hf in Hf(OMe)4, bonded to 4 O, and to Mo of the surface", "atoms_like_it_with_itself": 1, "bond_lengths_ang": {"O": [1.92, 2.1, 2.12, 2.12], "surface Mo": [2.78]}, "height_over_the_clean_face's_outermost_heavy_atom_ang": 2.4, "binding_energy_eV": {"r²SCAN": 15.16, "RPBE": 15.07, "PBEsol": 14.96}, "shifts": [{"from": "free Hf(OMe)4's Hf bonded to 4 O", "eV": {"r²SCAN": -1.73, "RPBE": -1.73, "PBEsol": -1.5}, "initial-state_part_in_r²SCAN_eV": 1.31, "final-state_part_in_r²SCAN_eV": -3.04}], "in_r²SCAN": {"bader_charge_without_and_with_the_hole_e": [2.15, 1.82], "species'_gain_of_bader_electrons_with_the_hole": 1.16, "correction_for_the_hole's_images_already_included_eV": 0.0}}, {"line": "O 1s", "atom": "O2", "which_is": "O in Hf(OMe)4, bonded to C and Hf, and to Mo of the surface", "atoms_like_it_with_itself": 3, "bond_lengths_ang": {"C": [1.42], "Hf": [2.12], "surface Mo": [2.11]}, "height_over_the_clean_face's_outermost_heavy_atom_ang": 2.3, "binding_energy_eV": {"r²SCAN": 531.57, "RPBE": 531.56, "PBEsol": 531.69}, "shifts": [{"from": "free Hf(OMe)4's O bonded to C and Hf", "eV": {"r²SCAN": -0.68, "RPBE": -0.77, "PBEsol": -0.57}, "initial-state_part_in_r²SCAN_eV": 1.88, "final-state_part_in_r²SCAN_eV": -2.56}], "in_r²SCAN": {"bader_charge_without_and_with_the_hole_e": [-1.22, -0.76], "species'_gain_of_bader_electrons_with_the_hole": 0.57, "range_of_the_like_atoms'_initial-state_shifts_from_this_one_eV": [-0.05, 0.12], "correction_for_the_hole's_images_already_included_eV": -0.01}}, {"line": "C 1s", "atom": "C3", "which_is": "C in Hf(OMe)4, bonded to 3 H and O", "atoms_like_it_with_itself": 4, "bond_lengths_ang": {"H": [1.09, 1.09, 1.1], "O": [1.42]}, "height_over_the_clean_face's_outermost_heavy_atom_ang": 3.2, "binding_energy_eV": {"r²SCAN": 286.11, "RPBE": 286.05, "PBEsol": 285.97}, "shifts": [{"from": "free Hf(OMe)4's C bonded to 3 H and O", "eV": {"r²SCAN": -1.23, "RPBE": -1.38, "PBEsol": -1.22}, "initial-state_part_in_r²SCAN_eV": 1.18, "final-state_part_in_r²SCAN_eV": -2.41}], "in_r²SCAN": {"bader_charge_without_and_with_the_hole_e": [0.46, -0.61], "species'_gain_of_bader_electrons_with_the_hole": 0.54, "range_of_the_like_atoms'_initial-state_shifts_from_this_one_eV": [-0.15, 0.22], "correction_for_the_hole's_images_already_included_eV": -0.03}}, {"line": "O 1s", "atom": "O4", "which_is": "O in Hf(OMe)4, bonded to C and Hf", "atoms_like_it_with_itself": 1, "bond_lengths_ang": {"C": [1.4], "Hf": [1.92]}, "height_over_the_clean_face's_outermost_heavy_atom_ang": 4.0, "doubt": "With a hole in every cell the work function is under 2 eV, so the species probably draws too many electrons. In one such test, putting the holes twice as far apart cut those by 30%, and the line by 0.11 eV.", "binding_energy_eV": {"r²SCAN": 531.55, "RPBE": 531.53, "PBEsol": 531.62}, "shifts": [{"from": "free Hf(OMe)4's O bonded to C and Hf", "eV": {"r²SCAN": -0.71, "RPBE": -0.8, "PBEsol": -0.65}, "initial-state_part_in_r²SCAN_eV": 1.23, "final-state_part_in_r²SCAN_eV": -1.94}], "in_r²SCAN": {"bader_charge_without_and_with_the_hole_e": [-1.23, -0.72], "species'_gain_of_bader_electrons_with_the_hole": 0.72, "correction_for_the_hole's_images_already_included_eV": -0.1}}, {"line": "Mo 3d5/2", "atom": "Mo5", "which_is": "surface Mo bonded to 10 Mo, and to O of the species", "atoms_like_it_with_itself": 3, "bond_lengths_ang": {"Mo": "2.68 to 3.21", "species O": [2.14]}, "height_over_the_clean_face's_outermost_heavy_atom_ang": 0.2, "binding_energy_eV": {"r²SCAN": 227.99, "RPBE": 227.95, "PBEsol": 227.96}, "shifts": [{"from": "the substrate's own line", "eV": {"r²SCAN": 0.09, "RPBE": 0.05, "PBEsol": 0.06}, "initial-state_part_in_r²SCAN_eV": 0.25, "final-state_part_in_r²SCAN_eV": -0.16}], "in_r²SCAN": {"bader_charge_without_and_with_the_hole_e": [0.28, -0.16], "range_of_the_like_atoms'_initial-state_shifts_from_this_one_eV": [-0.18, 0.02], "correction_for_the_hole's_images_already_included_eV": 0.0}}, {"line": "Mo 3d5/2", "atom": "Mo6", "which_is": "surface Mo bonded to 10 Mo, and to Hf of the species", "atoms_like_it_with_itself": 1, "bond_lengths_ang": {"Mo": "2.60 to 3.29", "species Hf": [2.78]}, "height_over_the_clean_face's_outermost_heavy_atom_ang": -0.1, "binding_energy_eV": {"r²SCAN": 227.39, "RPBE": 227.41, "PBEsol": 227.41}, "shifts": [{"from": "the substrate's own line", "eV": {"r²SCAN": -0.5, "RPBE": -0.49, "PBEsol": -0.49}, "initial-state_part_in_r²SCAN_eV": -0.48, "final-state_part_in_r²SCAN_eV": -0.02}], "in_r²SCAN": {"bader_charge_without_and_with_the_hole_e": [-0.33, -0.79], "correction_for_the_hole's_images_already_included_eV": 0.0}}], "agreement_of_the_functionals": {"shifts_whose_sign_they_agree_on": 5, "shifts_whose_sign_they_disagree_on": 0, "other_shifts_within_0.1_eV_of_zero_in_one_or_more": 1, "their_mean_span": "0.13 eV, or 16% of the shifts' mean size"}, "clean_face's_top_atoms'_binding_energies_in_r²SCAN_eV": ["Mo bonded to 10 Mo, 0.0 Å deep: 227.71", "Mo bonded to 14 Mo, 2.1 Å deep: 228.03"], "structure": {"about": "In Å, with z along the outward normal. The atoms with lines are numbered, and the rest of the species and the slab's nearest atoms follow.", "cell_ang": [[10.891, 0.0, 0.0], [-3.63, 10.268, 0.0], [0.0, 0.0, 23.0]], "atoms": ["Hf1 0.00 0.00 0.00", "O2 1.46 -1.53 -0.13", "C3 -2.44 1.91 0.74", "O4 0.58 0.95 1.56", "Mo5 -2.04 0.98 -2.25", "Mo6 0.72 0.99 -2.50", "C 1.57 -2.65 0.73", "H 0.73 -3.34 0.58", "H 2.50 -3.18 0.53", "H 1.57 -2.31 1.77", "C -2.37 -2.01 0.56", "O -1.23 -1.68 -0.21", "H -2.17 -1.82 1.62", "H -3.24 -1.40 0.26", "H -2.62 -3.07 0.42", "O -1.91 0.91 -0.12", "H -2.13 1.71 1.77", "H -3.53 1.91 0.67", "H -2.07 2.90 0.45", "C 1.15 1.92 2.39", "H 1.74 2.63 1.80", "H 0.37 2.48 2.92", "H 1.80 1.45 3.13", "Mo 1.61 -1.62 -2.24", "Mo -1.18 -1.68 -2.34", "Mo 1.60 2.25 -4.59", "Mo -0.24 -0.35 -4.55", "Mo -2.95 3.51 -2.42", "Mo 3.41 0.95 -2.40", "Mo -0.22 3.52 -2.40", "Mo -4.79 0.94 -2.42", "Mo -1.14 2.23 -4.56", "Mo -3.89 -1.64 -2.44", "Mo -2.94 -0.35 -4.54", "Mo 2.50 -0.34 -4.56", "Mo 2.48 3.49 -2.42", "Mo -6.61 6.04 -2.44", "Mo -1.14 6.05 -2.41", "Mo -3.84 2.21 -4.53", "Mo -3.87 6.04 -2.44"]}, "run_times": ["the ground state of a slab in VASP, in PBEsol and then RPBE and then r²SCAN (85 atoms): 4,759 s on 16 vCPUs (Intel Xeon).", "a core hole of a slab in VASP, in PBEsol and then RPBE and then r²SCAN, 6 runs (85 atoms): 3,447 to 6,768 s each on 16 vCPUs (AMD EPYC)."]}